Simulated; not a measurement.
{"material": "amorphous W₇₉N₂₁", "family": "amorphous metals", "design": {"base": "W", "second": "N", "second_percent": 21, "third": null, "third_percent": 0, "fourth": null, "fourth_percent": 0}, "nominal_atomic_percent": {"N": 21.0, "W": 79.0}, "method": "One cell of this glass, which learned potentials quenched from the melt and DFT then relaxed. One cell's values scatter about the glass's. Where there is nitrogen, springs keep its atoms from pairing while a cell is hot, so a real melt might lose that nitrogen as gas. So fast a quench leaves more disorder than a real glass has, and the composition may really crystallise or unmix. VASP then calculated the cells in r²SCAN at one k-point, without spin. A cell counts as relaxed if no force is over 0.15 eV/Å. For the moduli, our DFT code relaxed the atoms of this cell further, to a tolerance of 0.01 eV/Å, in r²SCAN at one k-point, at VASP's volume and with spin treated as in VASP. No atom moved by more than 0.02 Å. Our DFT code then relaxed the atoms again under each of six strains, at ±1%. A cell gives no moduli if an atom then moves by over 0.15 Å. One k-point is coarse for a metal, so a finer mesh could move the moduli either way. The moduli are Voigt's averages, an upper bound. Neighbours are counted within the mean of their solid-angle shells (but within 0.4 Å of the sum of their covalent radii for a pair with N), and their means are over the atoms. The mean bond length averages each kind of bond's median. The formation energy is from the elements' crystals and molecules, whose runs had their own cutoff and k-meshes, with no correction.", "check_against_measurements": {"summary": "Against measurements on amorphous metals, this method's mean error, and its root-mean-square error in a change, were: density 3% high and 9% (31 cases); Young's modulus 9% low and 17% (58 cases, and 2 with no value). Over amorphous materials of all sorts, they were 1% high and 2% for 50 bond lengths, and 1% high and 13% for 53 coordination numbers. No formation energy or thermal conductivity was compared. Magnetisations were compared almost only for alloys rich in Fe, Co and Ni. The spins start parallel, so a dilute alloy can keep a moment here and really be no ferromagnet, as Co₄₅Y₅₅ did, with 0.12 T. Moduli for which DFT relaxed the atoms under strain, as here, weren't compared with measurements. In those that were, a learned potential proposed how the atoms shift, which relaxes them less fully, and so gives stiffer values. So this record's method is probably further below measured moduli, on average, than that comparison shows.", "properties": {"density": {"bar": "missed, with an error in a change of 9%, against a bar of 5.5% and 80% for predicting no change", "least_change_taken_as_resolved": "10%"}, "Young's modulus": {"bar": "unchecked", "least_change_taken_as_resolved": "22%"}}}, "atoms_in_the_cell": {"N": 22, "W": 81}, "density_g_per_cm3": 16.981, "youngs_modulus_gpa": 215.462, "mean_coordination": 10.816, "mean_bond_length_angstrom": 2.748, "formation_energy_ev_per_atom": 0.207, "bulk_modulus_gpa": 269.786, "shear_modulus_gpa": 78.814, "failures": [], "structure_from_the_learned_potential": {"cubic_cell_side_angstrom": 11.424, "positions_angstrom": {"N": [[6.873, 2.197, 10.923], [5.288, 9.999, 5.592], [10.769, 1.279, 3.896], [7.456, 10.852, 6.87], [4.985, 4.036, 1.205], [1.585, 10.285, 8.754], [2.2, 8.091, 10.27], [6.276, 1.189, 1.927], [0.778, 9.177, 3.706], [9.227, 1.008, 0.521], [6.779, 1.292, 4.672], [4.878, 0.198, 8.466], [4.387, 1.211, 5.533], [8.281, 8.919, 4.489], [1.996, 0.423, 0.023], [6.658, 10.188, 3.024], [9.823, 10.03, 0.855], [4.591, 6.287, 4.784], [7.692, 3.365, 3.283], [5.478, 10.465, 10.814], [7.842, 2.921, 6.491], [5.558, 6.486, 1.985]], "W": [[11.297, 3.083, 9.605], [5.845, 2.539, 6.143], [1.79, 4.598, 4.683], [5.585, 7.647, 8.488], [6.784, 8.892, 6.507], [6.489, 4.277, 11.167], [10.544, 5.925, 4.873], [4.214, 9.924, 7.365], [5.045, 2.085, 0.59], [2.895, 6.278, 9.436], [0.774, 5.053, 10.901], [3.907, 0.428, 10.386], [4.612, 4.306, 4.691], [5.401, 10.831, 1.434], [8.707, 1.87, 4.137], [1.989, 8.979, 5.389], [5.726, 2.126, 9.12], [7.374, 4.212, 8.104], [7.576, 6.629, 1.409], [8.575, 6.628, 6.889], [11.054, 7.724, 7.042], [3.085, 9.191, 2.497], [8.373, 9.353, 2.323], [1.791, 9.823, 11.314], [2.709, 3.285, 9.364], [2.058, 8.423, 8.125], [2.881, 6.591, 6.253], [0.101, 9.276, 1.786], [11.072, 9.851, 9.191], [6.792, 8.889, 11.129], [10.334, 8.879, 4.711], [9.913, 5.583, 8.94], [7.895, 4.464, 5.149], [0.978, 2.514, 7.087], [4.127, 8.938, 10.25], [0.795, 2.252, 2.754], [8.557, 2.824, 9.941], [8.619, 8.345, 8.859], [4.593, 8.231, 4.863], [9.453, 8.212, 11.368], [10.974, 3.278, 4.84], [5.643, 8.464, 2.462], [5.91, 5.96, 6.373], [0.873, 4.836, 2.14], [0.835, 11.187, 3.914], [2.009, 7.131, 0.78], [10.505, 0.604, 5.834], [8.875, 10.932, 10.397], [2.525, 1.966, 4.864], [10.529, 2.752, 0.742], [0.899, 5.258, 7.809], [6.313, 4.592, 2.604], [1.222, 7.136, 3.658], [9.784, 3.514, 7.158], [10.27, 6.949, 2.232], [8.049, 7.019, 4.056], [7.504, 6.334, 9.969], [11.227, 0.31, 0.083], [7.919, 2.452, 1.373], [1.465, 0.777, 9.36], [9.581, 5.109, 0.137], [10.346, 0.947, 8.537], [7.997, 1.22, 7.588], [3.682, 10.895, 4.688], [9.77, 0.223, 2.4], [3.429, 4.757, 0.16], [5.064, 1.552, 3.532], [9.377, 10.101, 7.125], [3.675, 6.23, 2.724], [3.542, 1.298, 7.412], [1.905, 2.469, 0.281], [5.086, 4.963, 8.952], [7.772, 10.92, 4.696], [3.388, 3.395, 2.508], [2.899, 0.415, 1.996], [9.32, 4.524, 2.736], [1.316, 11.083, 6.855], [6.58, 10.478, 8.879], [0.174, 7.456, 10.033], [3.417, 4.069, 7.043], [5.085, 6.837, 11.4]]}}, "structure_relaxed_by_dft": {"cubic_cell_side_angstrom": 11.412, "positions_angstrom": {"N": [[6.906, 2.218, 10.877], [5.239, 9.952, 5.652], [10.774, 1.249, 3.881], [7.457, 10.837, 6.825], [4.965, 4.004, 1.236], [1.56, 10.281, 8.554], [2.191, 8.185, 10.327], [6.28, 1.166, 1.886], [0.553, 9.149, 3.788], [9.288, 1.011, 0.57], [6.793, 1.26, 4.646], [4.881, 0.249, 8.479], [4.381, 1.167, 5.534], [8.18, 8.893, 4.437], [1.985, 0.451, 0.11], [6.648, 10.179, 2.967], [9.814, 9.972, 0.829], [4.508, 6.289, 4.799], [7.633, 3.32, 3.239], [5.451, 10.457, 10.753], [7.842, 2.928, 6.485], [5.523, 6.499, 1.951]], "W": [[11.345, 3.002, 9.603], [5.845, 2.469, 6.117], [1.761, 4.605, 4.636], [5.681, 7.626, 8.502], [6.776, 8.885, 6.492], [6.493, 4.292, 11.217], [10.475, 5.905, 4.891], [4.246, 9.932, 7.469], [5.049, 2.113, 0.574], [2.893, 6.343, 9.436], [0.825, 5.008, 10.814], [3.899, 0.47, 10.322], [4.608, 4.311, 4.705], [5.437, 10.807, 1.357], [8.672, 1.869, 4.114], [1.937, 8.952, 5.351], [5.77, 2.201, 9.128], [7.325, 4.253, 8.061], [7.572, 6.633, 1.439], [8.583, 6.643, 6.854], [11.004, 7.691, 7.083], [3.088, 9.195, 2.519], [8.348, 9.327, 2.267], [1.948, 9.869, 0.167], [2.829, 3.227, 9.388], [2.002, 8.402, 8.035], [2.855, 6.563, 6.178], [0.082, 9.241, 1.813], [11.082, 9.797, 9.178], [6.787, 8.883, 11.11], [10.212, 8.919, 4.795], [9.939, 5.551, 8.894], [7.774, 4.452, 5.119], [0.971, 2.491, 7.12], [4.112, 8.956, 10.11], [0.798, 2.268, 2.766], [8.586, 2.999, 9.92], [8.586, 8.339, 8.863], [4.591, 8.235, 4.835], [9.462, 8.143, 11.337], [10.967, 3.265, 4.832], [5.626, 8.454, 2.445], [5.892, 5.961, 6.364], [0.943, 4.831, 2.039], [0.849, 11.161, 3.899], [1.906, 7.109, 0.831], [10.46, 0.618, 5.822], [8.862, 10.883, 10.355], [2.531, 1.978, 4.868], [10.577, 2.755, 0.707], [0.933, 5.156, 7.866], [6.369, 4.647, 2.584], [1.152, 7.155, 3.642], [9.783, 3.48, 7.161], [10.229, 6.906, 2.238], [7.996, 6.979, 4.089], [7.578, 6.262, 9.98], [11.213, 0.286, 0.014], [7.95, 2.4, 1.364], [1.462, 0.673, 9.383], [9.628, 5.117, 0.133], [10.31, 0.952, 8.541], [7.971, 1.203, 7.616], [3.652, 10.873, 4.742], [9.715, 0.233, 2.411], [3.451, 4.79, 0.18], [5.061, 1.529, 3.522], [9.384, 10.089, 7.18], [3.63, 6.297, 2.734], [3.539, 1.366, 7.406], [1.978, 2.486, 0.312], [5.073, 5.018, 8.975], [7.759, 10.861, 4.655], [3.395, 3.422, 2.552], [2.981, 0.487, 2.059], [9.351, 4.452, 2.782], [1.328, 11.131, 6.748], [6.598, 10.472, 8.894], [0.202, 7.431, 10.025], [3.41, 4.064, 7.025], [5.103, 6.847, 11.352]]}}, "run_times": ["tight r²SCAN relaxation in our DFT code, 6 runs (97 to 104 atoms): 31 to 143 s each on 16 vCPUs (AMD EPYC, Intel Xeon).", "r²SCAN relaxations in our DFT code at a strain of each sign, 25 runs (97 to 104 atoms): 47 to 175 s each on 16 vCPUs (AMD EPYC, Intel Xeon)."]}